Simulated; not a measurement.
{"formula": "Ca2Pd2Ga3", "space_group": "C2/m", "property": "electric field gradients and quadrupole couplings", "method": {"name": "r²SCAN", "program": "our DFT code", "known_error": "In our tests on 74 crystals, 83 quadrupole couplings of various elements lay typically 10% from the measured ones, and within 25% four times in five, though small ones can be far off."}, "notes": ["The gradients are for atoms at rest. Vzz is the tensor's principal value of largest size. A coupling is the size of eQVzz/h, for the isotope's tabulated quadrupole moment Q (Stone, IAEA, INDC(NDS)-0833, 2021). A site's number counts its element's sites in the structure's order.", "The gradient at Pd is what is left of large parts that cancel. In our repeats of gradients over 0.3 × 10²¹ V/m² that passed our other checks, our DFT code's and VASP's sizes differed by over a quarter at 3 of 36 sites of Pd and 12 of 55 of Pt."], "caution": "Some of these results are doubtful; see the notes after them.", "structure": {"cell": {"a": 10.429, "b": 4.148, "c": 7.268, "beta": 117.06}, "sites": [["Ca", "4i", 0.3589, 0, 0.2347], ["Pd", "4i", 0.3729, 0, 0.7973], ["Ga", "2a", 0, 0, 0], ["Ga", "4i", 0.1456, 0, 0.4443]], "relaxed_in": "r²SCAN", "starting_structure": "a calculated one from the Alexandria database"}, "values": {"sites": {"Ca": {"Vzz_1e21_V_per_m2": -3.04, "asymmetry": 0.49, "isotope": "43Ca", "quadrupole_coupling_size_MHz": 3.0, "highest_NQR_line_MHz": 0.626}, "Pd": {"Vzz_1e21_V_per_m2": 9.01, "asymmetry": 0.59, "isotope": "105Pd", "quadrupole_coupling_size_MHz": 144, "highest_NQR_line_MHz": 40.7}, "Ga1": {"Vzz_1e21_V_per_m2": -11.5, "asymmetry": 0.92, "Vzz_axis": "along b", "isotope": "69Ga", "quadrupole_coupling_size_MHz": 47.7, "highest_NQR_line_MHz": 27.0}, "Ga2": {"Vzz_1e21_V_per_m2": 5.84, "asymmetry": 0.59, "Vzz_axis": "at 67° to its shortest bond (to Pd)", "isotope": "69Ga", "quadrupole_coupling_size_MHz": 24.1, "highest_NQR_line_MHz": 12.8}}}, "ground_state": {"method": "r²SCAN", "program": "our DFT code", "energy_above_hull_meV_per_atom": 21, "magnetic_order": "none"}, "notes_on_the_results": {"notes": ["By Löwdin's projections, Ga1's p orbital along the axis of Vzz holds 0.94 electrons, and the two across it 0.74 each on average; Ga2's p orbital along the axis of Vzz holds 0.72 electrons, and the two across it 0.80 each on average. These counts move charge from anions to cations, so they compare only between sites with like neighbours, and to about 0.03 electron. In our tests an imbalance of under 0.2 electron followed the gradient poorly.", "At Ca and Pd, a coarser mesh of k-points may change the gradient by up to a quarter, or by 0.04 × 10²¹ V/m² where it is small.", "Where the asymmetry is near 1, Vzz's sign and axis say little."]}, "run_times": {"this_property": ["Our DFT code, r²SCAN single point with electric field gradients, 2 runs (7 atoms): 17 s (1,323 k-points) and 30 s (2,916 k-points) on 16 vCPUs (AMD EPYC).", "Our DFT code, r²SCAN single point (7 atoms, 672 k-points): 13 s on 16 vCPUs (AMD EPYC).", "Together these used 16 vCPU-minutes."]}}